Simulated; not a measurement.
{"series": "Ions by the loss of NHMe from M(NHMe), in the gas", "what_changes": "the central atom, M", "about": "These values are gathered from the members' own records, and the series may have further members that aren't given here. A pair of members is compared in the methods that have both. The methods disagree on it if two put it in opposite orders, each by more than any stated margin, and it's otherwise too close to tell if one is within that margin. Signs are counted likewise. A percentage is null where the mean size is within the margin. Agreement between methods doesn't show that they're right.", "quantities": [{"quantity": "the threshold at 0 K of dissociative attachment, with the electron on what is lost, in eV", "methods_and_checks": ["A threshold is the least energy that an electron has to bring for the parts at rest, with no barrier or resonance calculated, and a negative one means that the step gives out energy. Single points in PySCF, in a triple-zeta basis with diffuse functions (quadruple zeta for CCSD(T)), on ωB97X-D3(BJ) structures, with a shared spin–orbit shift and, unless the value is vertical, zero-point energy. A member may never have been made. Each ion has the lowest form that any start reached. Other isomers weren't searched for, and may lie lower. Thresholds of attachment aren't checked against measurements."], "members": [{"member": "e⁻ + Cu(NHMe) → Cu + NHMe⁻", "ωB97M-V": 1.77, "PBE0-D3(BJ)": 1.71, "r²SCAN-D4": 1.92, "B2GP-PLYP-D3(BJ)": 1.82, "CCSD(T)": 1.88}, {"member": "e⁻ + Zn(NHMe) → Zn + NHMe⁻", "ωB97M-V": 0.22, "PBE0-D3(BJ)": 0.38, "r²SCAN-D4": 0.47, "B2GP-PLYP-D3(BJ)": 0.32, "CCSD(T)": 0.3}, {"member": "e⁻ + Ga(NHMe) → Ga + NHMe⁻", "ωB97M-V": 2.92, "PBE0-D3(BJ)": 2.96, "r²SCAN-D4": 2.96, "B2GP-PLYP-D3(BJ)": 3.03, "CCSD(T)": 2.95}, {"member": "e⁻ + In(NHMe) → In + NHMe⁻", "ωB97M-V": 2.28, "PBE0-D3(BJ)": 2.31, "r²SCAN-D4": 2.3, "B2GP-PLYP-D3(BJ)": 2.39, "CCSD(T)": 2.3}, {"member": "e⁻ + Si(NHMe) → Si + NHMe⁻", "ωB97M-V": 3.8, "PBE0-D3(BJ)": 3.83, "r²SCAN-D4": 3.79, "B2GP-PLYP-D3(BJ)": 3.79, "CCSD(T)": 3.72}], "agreement": {"margin": 0.05, "all methods": {"on_each_member's_sign": {"agree": 5, "disagree": 0}, "on_each_pair's_order": {"agree": 10, "disagree": 0}}, "PBE0-D3(BJ) against ωB97M-V": {"on_each_member's_sign": {"agree": 5, "disagree": 0}, "on_each_pair's_order": {"agree": 10, "disagree": 0}, "mean_difference": 0.04, "mean_absolute_difference_as_percent_of_the_mean_size": 2.9, "mean_absolute_difference_in_changes_between_members_as_percent_of_their_mean_size": 5.4}, "r²SCAN-D4 against ωB97M-V": {"on_each_member's_sign": {"agree": 5, "disagree": 0}, "on_each_pair's_order": {"agree": 10, "disagree": 0}, "mean_difference": 0.09, "mean_absolute_difference_as_percent_of_the_mean_size": 4.3, "mean_absolute_difference_in_changes_between_members_as_percent_of_their_mean_size": 7.8}, "B2GP-PLYP-D3(BJ) against ωB97M-V": {"on_each_member's_sign": {"agree": 5, "disagree": 0}, "on_each_pair's_order": {"agree": 10, "disagree": 0}, "mean_difference": 0.072, "mean_absolute_difference_as_percent_of_the_mean_size": 3.5, "mean_absolute_difference_in_changes_between_members_as_percent_of_their_mean_size": 3.6}, "CCSD(T) against ωB97M-V": {"on_each_member's_sign": {"agree": 5, "disagree": 0}, "on_each_pair's_order": {"agree": 10, "disagree": 0}, "mean_difference": 0.032, "mean_absolute_difference_as_percent_of_the_mean_size": 2.9, "mean_absolute_difference_in_changes_between_members_as_percent_of_their_mean_size": 5.3}}}, {"quantity": "the threshold at 0 K of dissociative ionisation, in eV", "methods_and_checks": ["A threshold is the least energy that an electron has to bring for the parts at rest, with no barrier or resonance calculated, and a negative one means that the step gives out energy. Single points in PySCF, in a triple-zeta basis with diffuse functions (quadruple zeta for CCSD(T)), on ωB97X-D3(BJ) structures, with a shared spin–orbit shift and, unless the value is vertical, zero-point energy. A member may never have been made. Each ion has the lowest form that any start reached. Other isomers weren't searched for, and may lie lower. The check that follows covers only the members that are marked as within it. On 16 measured thresholds of dissociative ionisation (of halomethanes, three hydrides and three carbonyls), ωB97M-V is off by a mean of 0.25 eV (2.1%), which passes the limit of 3% that was set beforehand, as do its trends."], "members": [{"member": "e⁻ + Cu(NHMe) → Cu⁺ + NHMe + 2 e⁻", "ωB97M-V": 9.85, "PBE0-D3(BJ)": 9.97, "r²SCAN-D4": 10.45, "B2GP-PLYP-D3(BJ)": 10.01, "CCSD(T)": 10.06}, {"member": "e⁻ + Zn(NHMe) → Zn⁺ + NHMe + 2 e⁻", "ωB97M-V": 10.04, "PBE0-D3(BJ)": 9.95, "r²SCAN-D4": 10.15, "B2GP-PLYP-D3(BJ)": 9.96, "CCSD(T)": 10.11}, {"member": "e⁻ + Ga(NHMe) → Ga⁺ + NHMe + 2 e⁻", "ωB97M-V": 9.22, "PBE0-D3(BJ)": 9.27, "r²SCAN-D4": 9.37, "B2GP-PLYP-D3(BJ)": 9.34, "CCSD(T)": 9.36}, {"member": "e⁻ + In(NHMe) → In⁺ + NHMe + 2 e⁻", "ωB97M-V": 8.43, "PBE0-D3(BJ)": 8.41, "r²SCAN-D4": 8.47, "B2GP-PLYP-D3(BJ)": 8.48, "CCSD(T)": 8.49}, {"member": "e⁻ + Si(NHMe) → Si⁺ + NHMe + 2 e⁻", "ωB97M-V": 12.08, "PBE0-D3(BJ)": 12.3, "r²SCAN-D4": 12.34, "B2GP-PLYP-D3(BJ)": 12.15, "CCSD(T)": 12.27}], "agreement": {"margin": 0.05, "all methods": {"on_each_member's_sign": {"agree": 5, "disagree": 0}, "on_each_pair's_order": {"agree": 9, "disagree": 1}}, "PBE0-D3(BJ) against ωB97M-V": {"on_each_member's_sign": {"agree": 5, "disagree": 0}, "on_each_pair's_order": {"agree": 9, "disagree": 0, "too_close_to_tell": 1}, "mean_difference": 0.056, "mean_absolute_difference_as_percent_of_the_mean_size": 1.0, "mean_absolute_difference_in_changes_between_members_as_percent_of_their_mean_size": 9.4}, "r²SCAN-D4 against ωB97M-V": {"on_each_member's_sign": {"agree": 5, "disagree": 0}, "on_each_pair's_order": {"agree": 9, "disagree": 1}, "mean_difference": 0.232, "mean_absolute_difference_as_percent_of_the_mean_size": 2.3, "mean_absolute_difference_in_changes_between_members_as_percent_of_their_mean_size": 15.6}, "B2GP-PLYP-D3(BJ) against ωB97M-V": {"on_each_member's_sign": {"agree": 5, "disagree": 0}, "on_each_pair's_order": {"agree": 9, "disagree": 0, "too_close_to_tell": 1}, "mean_difference": 0.064, "mean_absolute_difference_as_percent_of_the_mean_size": 1.0, "mean_absolute_difference_in_changes_between_members_as_percent_of_their_mean_size": 6.8}, "CCSD(T) against ωB97M-V": {"on_each_member's_sign": {"agree": 5, "disagree": 0}, "on_each_pair's_order": {"agree": 9, "disagree": 0, "too_close_to_tell": 1}, "mean_difference": 0.134, "mean_absolute_difference_as_percent_of_the_mean_size": 1.4, "mean_absolute_difference_in_changes_between_members_as_percent_of_their_mean_size": 5.2}}}, {"quantity": "the threshold at 0 K of dissociative attachment, with the electron on what remains, in eV", "methods_and_checks": ["A threshold is the least energy that an electron has to bring for the parts at rest, with no barrier or resonance calculated, and a negative one means that the step gives out energy. Single points in PySCF, in a triple-zeta basis with diffuse functions (quadruple zeta for CCSD(T)), on ωB97X-D3(BJ) structures, with a shared spin–orbit shift and, unless the value is vertical, zero-point energy. A member may never have been made. Each ion has the lowest form that any start reached. Other isomers weren't searched for, and may lie lower. Thresholds of attachment aren't checked against measurements."], "members": [{"member": "e⁻ + Cu(NHMe) → Cu⁻ + NHMe", "ωB97M-V": 1.06, "PBE0-D3(BJ)": 0.89, "r²SCAN-D4": 0.93, "B2GP-PLYP-D3(BJ)": 1.11, "CCSD(T)": 1.09}, {"member": "e⁻ + Ga(NHMe) → Ga⁻ + NHMe", "note": "One determinant may give only part of the spin–orbit lowering of the free Ga⁻, so thresholds that produce it may be too high.", "ωB97M-V": 3.13, "PBE0-D3(BJ)": 2.9, "r²SCAN-D4": 2.79, "B2GP-PLYP-D3(BJ)": 3.22, "CCSD(T)": 3.14}, {"member": "e⁻ + In(NHMe) → In⁻ + NHMe", "note": "One determinant may give only part of the spin–orbit lowering of the free In⁻, so thresholds that produce it may be too high.", "ωB97M-V": 2.43, "PBE0-D3(BJ)": 2.21, "r²SCAN-D4": 2.1, "B2GP-PLYP-D3(BJ)": 2.52, "CCSD(T)": 2.43}, {"member": "e⁻ + Si(NHMe) → Si⁻ + NHMe", "ωB97M-V": 2.91, "PBE0-D3(BJ)": 2.66, "r²SCAN-D4": 2.52, "B2GP-PLYP-D3(BJ)": 2.9, "CCSD(T)": 2.75}], "agreement": {"margin": 0.05, "all methods": {"on_each_member's_sign": {"agree": 4, "disagree": 0}, "on_each_pair's_order": {"agree": 6, "disagree": 0}}, "PBE0-D3(BJ) against ωB97M-V": {"on_each_member's_sign": {"agree": 4, "disagree": 0}, "on_each_pair's_order": {"agree": 6, "disagree": 0}, "mean_difference": -0.218, "mean_absolute_difference_as_percent_of_the_mean_size": 9.1, "mean_absolute_difference_in_changes_between_members_as_percent_of_their_mean_size": 3.7}, "r²SCAN-D4 against ωB97M-V": {"on_each_member's_sign": {"agree": 4, "disagree": 0}, "on_each_pair's_order": {"agree": 6, "disagree": 0}, "mean_difference": -0.297, "mean_absolute_difference_as_percent_of_the_mean_size": 12.5, "mean_absolute_difference_in_changes_between_members_as_percent_of_their_mean_size": 11.8}, "B2GP-PLYP-D3(BJ) against ωB97M-V": {"on_each_member's_sign": {"agree": 4, "disagree": 0}, "on_each_pair's_order": {"agree": 6, "disagree": 0}, "mean_difference": 0.055, "mean_absolute_difference_as_percent_of_the_mean_size": 2.5, "mean_absolute_difference_in_changes_between_members_as_percent_of_their_mean_size": 5.1}, "CCSD(T) against ωB97M-V": {"on_each_member's_sign": {"agree": 4, "disagree": 0}, "on_each_pair's_order": {"agree": 6, "disagree": 0}, "mean_difference": -0.03, "mean_absolute_difference_as_percent_of_the_mean_size": 2.1, "mean_absolute_difference_in_changes_between_members_as_percent_of_their_mean_size": 8.7}}}]}